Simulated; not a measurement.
{"material": "amorphous SiO₂/largely crystalline HfO₂ with an oxide layer of 75% Pa and 25% Nb", "family": "dipole layers between amorphous silica and largely crystalline hafnia", "design": {"dopant": "Nb", "codopant": "Pa", "share": 75}, "added_cations_1e14_per_cm2": {"Nb": 1.81, "Pa": 5.44}, "method": "Learned potentials made this structure. NEP89 quenched the two films, and PET-MAD relaxed them, and then, with every mass set to 25 u, melted the middle of the stack at 5000 K, held it at 3200 K for 4.5 ps, cooled it to 1400 K in 9 ps and then to 100 K, and relaxed it. r²SCAN at 500 eV (PAW, Γ point, dipole correction) then relaxed it for up to 12 steps, towards 0.12 eV/Å. Atoms tagged 0 stayed where the potentials put them, and those tagged 2 moved as one body. The undoped stacks' and crystalline oxides' values were calculated beforehand in the DFT code, with the same PAW files. A threshold shift is the vacuum step of a blank, which is the same stack with a layer of HfO₂, less this stack's.", "check_against_measurements": "This method missed its check: for six elements, differences between mean shifts were 0.32 V off, where 0.25 was allowed and predicting no change gives 0.44. That supports a large change's direction, and not its size. The other quantities are unchecked. No measured shift was compared for Nb. No measured shift was compared for Pa.", "limits": "There is no silicon channel, gate metal or fixed charge, and the layer was put at the interface by hand. The potentials have no explicit long-range electrostatics. PET-MAD's energies favour large dipoles more than r²SCAN's do, so it probably exaggerates differences between layers. The slab's free faces can set its gap. The melt's height is fixed by an assumed volume for each oxide, which the added thickness mostly repeats.", "note": "This is one small glass. Its step scatters from glass to glass by 0.6 to 1.2 V, depending on the layer, so only the mean of many is a prediction. A state's shares are as the DFT code divides it among the atoms, and another division would give other shares.", "zero_of_the_shifts": "The blank only adds HfO₂ to HfO₂, which should shift nothing, yet its vacuum step lies 0.26 ± 0.05 V from that of the stack with no layer, for an unknown cause. So the zero of these shifts is unsure by about that much, and those from the blank were mostly more negative than the measured ones. This layer's mean shift is negative from the blank and positive from the stack with no layer, so the calculation doesn't show which way it moves a threshold.", "threshold_shift_of_all_cells_V": {"mean": -0.155, "standard_error": 0.06, "cells": 128, "mean_from_the_stack_with_no_layer": 0.11}, "r2SCAN": {"vacuum_step_hafnia_less_silica_eV": -2.782, "slab_gap_eV": 1.863, "highest_filled_state_shares": {"O": 0.94, "Si": 0.06, "Hf": 0.0, "Pa": 0.0, "Nb": 0.0}, "lowest_empty_state_shares": {"O": 0.1, "Si": 0.0, "Hf": 0.01, "Pa": 0.89, "Nb": 0.0}, "threshold_shift_V": 2.034, "largest_force_left_eV_per_angstrom": 0.098, "dopants": {"Nb": {"effective_coordination_number": 5.19, "oxygen_bond_angstrom": 1.933, "share_of_its_oxygens_on_Si": 0.27, "share_of_its_oxygens_on_Hf": 0.55}, "Pa": {"effective_coordination_number": 5.43, "oxygen_bond_angstrom": 2.18, "share_of_its_oxygens_on_Si": 0.28, "share_of_its_oxygens_on_Hf": 0.72}}, "Si_O_Si_bridges": 40, "oxygens_on_one_Si": 16, "O_O_bonds": 0}, "structure_from_the_learned_potentials": {"cell_angstrom": [10.5, 10.5, 30.0], "elements": "O Si Si O Si Si O O O O O O O O Si Si O Si O O Si O Si O O O O O O O O O Si Si Si Si O Si O O O O O O O O O Si Si Si O O Si O Si Si Si O O Si O Si O O O O O O O O Si O O O O Hf O Hf Hf O O Hf O O Hf O O O O O O O O O Hf O O O O Hf Hf O Hf Hf Hf O O Hf O Hf O O Hf Hf Hf O Hf O Hf Hf O Hf O O O O O O O O O O O O Hf O O Hf O O Hf Hf O O O Pa O O Pa O O O O O Nb O Pa Pa Nb O O O O O O O O O O Pa Pa O", "tags": "0011110101001001111010101000011110000011100111111000010001011110000010012121122121112112222211121212122112222122222112121111111221211112222112121111111111111111111111111111", "positions_angstrom": [[3.792, 8.636, 7.784], [7.759, 6.128, 6.051], [9.516, 1.249, 9.612], [6.694, 4.322, 14.306], [10.484, 8.739, 9.021], [3.074, 10.495, 11.852], [2.529, 9.743, 5.855], [4.166, 4.983, 9.951], [0.84, 8.974, 7.658], [9.532, 7.442, 8.97], [9.82, 1.981, 8.187], [0.315, 0.647, 6.167], [1.022, 8.246, 10.235], [5.934, 2.507, 5.761], [5.158, 8.145, 8.525], [7.571, 3.102, 13.602], [6.499, 5.252, 11.046], [3.2, 1.215, 9.139], [8.227, 3.642, 12.226], [5.305, 6.587, 8.143], [1.549, 2.387, 11.213], [7.894, 6.068, 7.662], [5.302, 4.195, 10.792], [7.062, 10.428, 5.715], [5.861, 2.846, 10.175], [6.581, 5.103, 5.603], [7.075, 1.338, 7.913], [5.059, 8.904, 5.478], [7.426, 7.683, 5.642], [5.029, 8.352, 10.121], [2.191, 9.336, 12.587], [6.145, 0.142, 10.215], [8.061, 5.032, 11.404], [0.003, 4.905, 6.19], [1.467, 10.311, 6.94], [2.9, 5.617, 5.984], [6.392, 8.9, 7.783], [5.436, 4.038, 6.068], [1.586, 6.269, 12.636], [6.789, 8.71, 11.978], [8.054, 1.641, 10.094], [0.161, 3.307, 6.037], [8.515, 2.015, 5.864], [4.546, 3.929, 12.205], [2.465, 1.458, 12.33], [0.18, 1.678, 10.721], [2.588, 2.522, 9.972], [5.666, 2.765, 17.982], [6.415, 1.503, 9.388], [7.073, 1.446, 6.294], [10.377, 5.223, 7.789], [4.625, 1.343, 8.492], [3.629, 8.592, 6.148], [8.907, 5.064, 10.012], [6.535, 8.962, 6.144], [9.963, 1.967, 6.567], [4.356, 5.309, 8.408], [1.182, 3.762, 11.98], [9.2, 5.596, 5.469], [1.333, 4.742, 13.273], [2.99, 10.489, 10.25], [5.656, 9.476, 11.141], [9.741, 10.106, 9.439], [1.372, 5.433, 5.516], [4.016, 4.548, 5.397], [2.956, 5.472, 7.609], [5.168, 4.098, 7.683], [2.117, 0.875, 8.013], [8.504, 6.252, 12.369], [3.246, 7.139, 5.576], [9.157, 5.873, 8.642], [8.727, 2.594, 14.605], [4.274, 7.436, 24.603], [8.567, 4.959, 16.478], [0.777, 10.25, 24.558], [5.827, 0.5, 20.542], [4.117, 9.188, 20.879], [0.776, 3.63, 23.068], [4.277, 8.882, 23.081], [9.881, 3.876, 18.721], [6.029, 5.045, 22.587], [4.42, 8.215, 19.004], [6.266, 1.767, 19.051], [4.673, 9.815, 17.522], [4.276, 3.629, 23.07], [7.761, 3.951, 20.975], [5.135, 7.185, 17.295], [6.028, 10.295, 22.597], [0.776, 4.996, 24.543], [7.774, 10.249, 24.558], [7.778, 4.997, 24.543], [2.527, 5.044, 22.587], [5.88, 4.369, 18.467], [0.563, 6.257, 20.362], [2.556, 0.073, 20.437], [7.774, 2.192, 24.599], [5.79, 6.954, 19.945], [7.774, 7.436, 24.602], [7.603, 8.3, 17.229], [6.025, 6.292, 24.173], [10.318, 5.878, 16.005], [4.274, 2.19, 24.601], [0.776, 8.884, 23.083], [0.992, 7.826, 19.225], [5.671, 8.702, 16.01], [2.527, 2.515, 22.786], [9.526, 7.769, 22.792], [7.776, 8.883, 23.082], [9.525, 10.296, 22.602], [6.144, 5.056, 20.381], [6.025, 7.769, 22.79], [2.526, 10.296, 22.599], [9.525, 6.29, 24.173], [9.524, 1.048, 24.182], [2.526, 6.291, 24.173], [2.222, 3.919, 18.743], [9.496, 4.901, 20.386], [0.776, 2.192, 24.598], [9.504, 9.018, 16.707], [6.026, 1.044, 24.18], [4.469, 4.48, 15.805], [2.603, 3.657, 16.613], [6.335, 2.033, 13.455], [4.039, 1.325, 20.683], [9.707, 1.436, 18.684], [9.471, 7.602, 15.194], [2.506, 9.154, 18.745], [9.525, 2.517, 22.788], [4.28, 10.248, 24.555], [2.902, 6.779, 19.453], [4.277, 4.995, 24.544], [0.161, 7.342, 17.461], [8.156, 6.12, 19.591], [0.821, 3.775, 20.887], [7.588, 8.015, 19.251], [9.527, 5.044, 22.586], [6.024, 2.516, 22.787], [7.775, 3.631, 23.069], [2.527, 7.77, 22.791], [4.298, 4.333, 20.863], [2.46, 5.073, 20.398], [2.526, 1.046, 24.181], [7.74, 1.115, 20.999], [0.776, 7.436, 24.602], [4.146, 2.539, 17.57], [7.919, 7.923, 13.548], [9.534, 9.003, 18.845], [3.893, 9.302, 15.244], [9.402, 0.153, 20.451], [2.524, 4.083, 14.179], [0.796, 2.62, 16.833], [0.828, 9.136, 20.859], [0.831, 1.294, 20.704], [4.597, 10.119, 12.24], [0.838, 2.527, 19.125], [3.253, 1.84, 15.322], [9.016, 2.423, 16.686], [6.35, 5.293, 16.243], [1.021, 7.992, 12.063], [7.175, 9.387, 14.764], [8.071, 8.9, 21.004], [2.084, 1.125, 18.587], [9.954, 8.601, 12.645], [6.266, 6.98, 14.892], [6.159, 9.428, 19.354], [0.062, 4.966, 14.236], [8.874, 0.433, 16.426], [0.926, 9.819, 16.315], [6.722, 2.84, 16.697], [2.821, 10.484, 16.651], [4.459, 2.935, 13.976], [1.642, 5.344, 16.502]]}, "structure_after_r2SCAN": {"cell_angstrom": [10.5, 10.5, 30.0], "elements": "O Si Si O Si Si O O O O O O O O Si Si O Si O O Si O Si O O O O O O O O O Si Si Si Si O Si O O O O O O O O O Si Si Si O O Si O Si Si Si O O Si O Si O O O O O O O O Si O O O O Hf O Hf Hf O O Hf O O Hf O O O O O O O O O Hf O O O O Hf Hf O Hf Hf Hf O O Hf O Hf O O Hf Hf Hf O Hf O Hf Hf O Hf O O O O O O O O O O O O Hf O O Hf O O Hf Hf O O O Pa O O Pa O O O O O Nb O Pa Pa Nb O O O O O O O O O O Pa Pa O", "tags": "0011110101001001111010101000011110000011100111111000010001011110000010012121122121112112222211121212122112222122222112121111111221211112222112121111111111111111111111111111", "positions_angstrom": [[3.792, 8.636, 7.784], [7.759, 6.128, 6.051], [9.522, 1.232, 9.602], [6.726, 4.166, 14.346], [10.494, 8.726, 9.019], [3.086, 10.481, 11.821], [2.529, 9.743, 5.855], [4.169, 4.981, 9.958], [0.84, 8.974, 7.658], [9.534, 7.433, 9.002], [9.82, 1.981, 8.187], [0.315, 0.647, 6.167], [1.058, 8.222, 10.218], [5.934, 2.507, 5.761], [5.158, 8.145, 8.525], [7.593, 2.961, 13.601], [6.496, 5.202, 11.093], [3.204, 1.212, 9.122], [8.242, 3.573, 12.246], [5.305, 6.587, 8.143], [1.563, 2.371, 11.176], [7.894, 6.068, 7.662], [5.29, 4.169, 10.788], [7.062, 10.428, 5.715], [5.867, 2.832, 10.172], [6.581, 5.103, 5.603], [7.075, 1.338, 7.913], [5.059, 8.904, 5.478], [7.426, 7.683, 5.642], [5.05, 8.341, 10.132], [2.196, 9.338, 12.569], [6.152, 0.137, 10.225], [8.062, 4.956, 11.406], [0.003, 4.905, 6.19], [1.467, 10.311, 6.94], [2.9, 5.617, 5.984], [6.392, 8.9, 7.783], [5.436, 4.038, 6.068], [1.69, 6.228, 12.646], [6.818, 8.715, 12.01], [8.063, 1.624, 10.098], [0.161, 3.307, 6.037], [8.515, 2.015, 5.864], [4.532, 3.856, 12.201], [2.53, 1.471, 12.307], [0.202, 1.642, 10.714], [2.606, 2.524, 9.951], [5.718, 2.484, 17.952], [6.418, 1.492, 9.381], [7.073, 1.446, 6.294], [10.377, 5.223, 7.789], [4.625, 1.343, 8.492], [3.629, 8.592, 6.148], [8.893, 5.043, 10.012], [6.535, 8.962, 6.144], [9.963, 1.967, 6.567], [4.356, 5.309, 8.408], [1.2, 3.747, 11.934], [9.2, 5.596, 5.469], [1.392, 4.696, 13.235], [2.979, 10.48, 10.231], [5.681, 9.464, 11.143], [9.749, 10.088, 9.448], [1.372, 5.433, 5.516], [4.016, 4.548, 5.397], [2.956, 5.472, 7.609], [5.168, 4.098, 7.683], [2.117, 0.875, 8.013], [8.503, 6.171, 12.396], [3.246, 7.139, 5.576], [9.157, 5.873, 8.642], [8.743, 2.424, 14.614], [4.382, 7.133, 24.59], [8.637, 4.7, 16.464], [0.884, 9.947, 24.545], [5.952, 0.221, 20.538], [4.205, 8.867, 20.881], [0.884, 3.327, 23.055], [4.384, 8.579, 23.068], [9.993, 3.628, 18.688], [6.136, 4.742, 22.573], [4.515, 7.93, 19.031], [6.321, 1.521, 19.056], [4.772, 9.498, 17.593], [4.383, 3.326, 23.057], [7.864, 3.667, 20.953], [5.297, 6.873, 17.291], [6.135, 9.992, 22.583], [0.883, 4.693, 24.53], [7.881, 9.947, 24.544], [7.886, 4.694, 24.53], [2.634, 4.741, 22.574], [5.845, 4.093, 18.446], [0.663, 5.975, 20.327], [2.66, -0.214, 20.444], [7.881, 1.889, 24.586], [5.898, 6.656, 19.945], [7.881, 7.134, 24.589], [7.711, 8.128, 17.252], [6.132, 5.989, 24.16], [10.336, 5.702, 15.981], [4.381, 1.887, 24.588], [0.884, 8.581, 23.07], [1.109, 7.554, 19.202], [5.836, 8.492, 16.061], [2.634, 2.212, 22.773], [9.634, 7.466, 22.778], [7.883, 8.58, 23.069], [9.632, 9.993, 22.588], [6.232, 4.75, 20.355], [6.132, 7.466, 22.777], [2.632, 9.993, 22.586], [9.632, 5.988, 24.16], [9.632, 0.746, 24.169], [2.633, 5.989, 24.16], [2.355, 3.638, 18.71], [9.589, 4.63, 20.357], [0.883, 1.889, 24.585], [9.65, 8.84, 16.711], [6.132, 0.742, 24.167], [4.524, 4.184, 15.798], [2.638, 3.434, 16.587], [6.337, 1.924, 13.41], [4.148, 1.011, 20.707], [9.814, 1.205, 18.736], [9.54, 7.466, 15.186], [2.613, 8.9, 18.749], [9.632, 2.214, 22.774], [4.387, 9.945, 24.542], [2.995, 6.49, 19.423], [4.384, 4.693, 24.53], [0.227, 7.105, 17.46], [8.237, 5.806, 19.527], [0.929, 3.482, 20.849], [7.694, 7.72, 19.254], [9.634, 4.741, 22.573], [6.131, 2.214, 22.774], [7.882, 3.328, 23.056], [2.634, 7.467, 22.778], [4.389, 4.041, 20.86], [2.565, 4.788, 20.376], [2.633, 0.744, 24.168], [7.871, 0.787, 20.97], [0.883, 7.133, 24.589], [4.234, 2.127, 17.469], [7.989, 7.862, 13.512], [9.655, 8.775, 18.844], [4.081, 9.213, 15.276], [9.548, -0.16, 20.441], [2.554, 3.974, 14.141], [0.875, 2.343, 16.844], [0.928, 8.845, 20.852], [0.937, 1.015, 20.717], [4.604, 10.115, 12.228], [0.94, 2.249, 19.125], [3.228, 1.662, 15.237], [9.099, 2.25, 16.695], [6.38, 5.092, 16.232], [1.093, 7.939, 12.033], [7.262, 9.262, 14.812], [8.209, 8.585, 20.988], [2.2, 0.869, 18.606], [10.01, 8.5, 12.638], [6.433, 6.819, 14.915], [6.274, 9.13, 19.398], [0.108, 4.899, 14.182], [9.014, 0.258, 16.456], [1.102, 9.559, 16.395], [6.839, 2.619, 16.728], [2.994, 10.329, 16.671], [4.398, 2.752, 13.875], [1.635, 5.082, 16.494]]}, "run_times": ["melt and quench of 2 cells with the learned potential PET-MAD, 64 runs (172 atoms): 2,257 to 5,533 s each on 4 vCPUs (AMD EPYC, Intel Xeon).", "r²SCAN relaxation, 128 runs (172 atoms): 308 to 2,374 s each on 16 vCPUs (AMD EPYC, Intel Xeon).", "HSE06 single point, 4 runs (172 atoms): 555 to 691 s each on 16 vCPUs (AMD EPYC)."]}